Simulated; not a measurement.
{"series": "on several surfaces: EtSH dissociates at a bond to H", "what_changes": "the surface", "about": "These values are gathered from the members' own records, and the series may have further members that aren't given here. A pair of members is compared in the methods that have both. The methods disagree on it if two put it in opposite orders, each by more than any stated margin, and it's otherwise too close to tell if one is within that margin. Signs are counted likewise. A percentage is null where the mean size is within the margin. Agreement between methods doesn't show that they're right.", "quantities": [{"quantity": "the barrier from the lowest earlier minimum on the surface to the saddle, in eV", "methods_and_checks": [{"for": ["bare Co(0001)"], "about": "Plane-wave PAW DFT on slabs in the DFT code, with no zero-point terms. A learned potential proposed the structures, r²SCAN+rVV10 converged them, and any other method is a single point on those. This sort of step missed our check against measurements. Against 10 barriers from the gas to the dissociation of H₂, CH₄ and NH₃ on elemental metals, derived from experiments, r²SCAN+rVV10 was off by 0.34 eV on average (55% of their mean size), and too low in 9. Of 24 differences over 0.3 eV between those cases, r²SCAN+rVV10 had the right sign in 24, and was off by 0.26 eV (35%) on average. Most of the references are for a rigid face, where ours relaxes. That of H₂ on Ru is on the way in from the gas, where ours is a later saddle. No precursor was checked. The methods' agreement is therefore also counted without them."}, {"for": ["bare Cu(111)", "bare Mo(110)", "bare Ru(0001)", "bare W(110)"], "about": "Plane-wave PAW DFT on slabs in the DFT code, with no zero-point terms. A learned potential proposed the structures, r²SCAN+rVV10 converged them, and any other method is a single point on those. This sort of step missed our check against measurements. Against 10 barriers from the gas to the dissociation of H₂, CH₄ and NH₃ on elemental metals, derived from experiments, r²SCAN+rVV10 was off by 0.34 eV on average (55% of their mean size), and too low in 9. Of 24 differences over 0.3 eV between those cases, r²SCAN+rVV10 had the right sign in 24, and was off by 0.26 eV (35%) on average. Most of the references are for a rigid face, where ours relaxes. That of H₂ on Ru is on the way in from the gas, where ours is a later saddle. No precursor was checked. RPBE has no dispersion term, so can put a state that dispersion binds, as it does a large adsorbed molecule, far too high. The methods' agreement is therefore also counted without it."}], "members": [{"member": "bare Co(0001)", "note": "A path with no barrier was found."}, {"member": "bare Cu(111)", "r²SCAN+rVV10": 0.37, "rev-vdW-DF2": 0.44, "RPBE": 0.58}, {"member": "bare Mo(110)", "note": "A path with no barrier was found."}, {"member": "bare Ru(0001)", "note": "A path with no barrier was found."}, {"member": "bare W(110)", "r²SCAN+rVV10": 0.19, "rev-vdW-DF2": 0.22, "RPBE": 0.25}], "agreement": {"margin": 0.03, "all methods but RPBE": {"on_each_member's_sign": {"agree": 2, "disagree": 0}, "on_each_pair's_order": {"agree": 1, "disagree": 0}}, "all methods": {"on_each_member's_sign": {"agree": 2, "disagree": 0}, "on_each_pair's_order": {"agree": 1, "disagree": 0}}, "rev-vdW-DF2 against r²SCAN+rVV10": {"on_each_member's_sign": {"agree": 2, "disagree": 0}, "on_each_pair's_order": {"agree": 1, "disagree": 0}, "mean_difference": 0.05, "mean_absolute_difference_as_percent_of_the_mean_size": 17.9, "mean_absolute_difference_in_changes_between_members_as_percent_of_their_mean_size": 22.2}, "RPBE against r²SCAN+rVV10": {"on_each_member's_sign": {"agree": 2, "disagree": 0}, "on_each_pair's_order": {"agree": 1, "disagree": 0}, "mean_difference": 0.135, "mean_absolute_difference_as_percent_of_the_mean_size": 48.2, "mean_absolute_difference_in_changes_between_members_as_percent_of_their_mean_size": 83.3}}}, {"quantity": "the largest rise on the whole way from the reactants to the products, any desorption included, in eV", "methods_and_checks": [{"for": ["bare Co(0001)"], "about": "Plane-wave PAW DFT on slabs in the DFT code, with no zero-point terms. A learned potential proposed the structures, r²SCAN+rVV10 converged them, and any other method is a single point on those. This sort of step missed our check against measurements. Against 10 barriers from the gas to the dissociation of H₂, CH₄ and NH₃ on elemental metals, derived from experiments, r²SCAN+rVV10 was off by 0.34 eV on average (55% of their mean size), and too low in 9. Of 24 differences over 0.3 eV between those cases, r²SCAN+rVV10 had the right sign in 24, and was off by 0.26 eV (35%) on average. Most of the references are for a rigid face, where ours relaxes. That of H₂ on Ru is on the way in from the gas, where ours is a later saddle. No precursor was checked. The methods' agreement is therefore also counted without them."}, {"for": ["bare Cu(111)", "bare Mo(110)", "bare Ru(0001)", "bare W(110)"], "about": "Plane-wave PAW DFT on slabs in the DFT code, with no zero-point terms. A learned potential proposed the structures, r²SCAN+rVV10 converged them, and any other method is a single point on those. This sort of step missed our check against measurements. Against 10 barriers from the gas to the dissociation of H₂, CH₄ and NH₃ on elemental metals, derived from experiments, r²SCAN+rVV10 was off by 0.34 eV on average (55% of their mean size), and too low in 9. Of 24 differences over 0.3 eV between those cases, r²SCAN+rVV10 had the right sign in 24, and was off by 0.26 eV (35%) on average. Most of the references are for a rigid face, where ours relaxes. That of H₂ on Ru is on the way in from the gas, where ours is a later saddle. No precursor was checked. RPBE has no dispersion term, so can put a state that dispersion binds, as it does a large adsorbed molecule, far too high. The methods' agreement is therefore also counted without it."}], "members": [{"member": "bare Co(0001)", "note": "A path with no barrier was found. The rise from the adsorbed complex is unknown."}, {"member": "bare Cu(111)", "r²SCAN+rVV10": 0.37, "rev-vdW-DF2": 0.44, "RPBE": 0.64}, {"member": "bare Mo(110)", "note": "A path with no barrier was found. The rise from the adsorbed complex is unknown."}, {"member": "bare Ru(0001)", "note": "A path with no barrier was found. The rise from the adsorbed complex is unknown."}, {"member": "bare W(110)", "r²SCAN+rVV10": 0.19, "rev-vdW-DF2": 0.22, "RPBE": 0.25}], "agreement": {"margin": 0.03, "all methods but RPBE": {"on_each_member's_sign": {"agree": 2, "disagree": 0}, "on_each_pair's_order": {"agree": 1, "disagree": 0}}, "all methods": {"on_each_member's_sign": {"agree": 2, "disagree": 0}, "on_each_pair's_order": {"agree": 1, "disagree": 0}}, "rev-vdW-DF2 against r²SCAN+rVV10": {"on_each_member's_sign": {"agree": 2, "disagree": 0}, "on_each_pair's_order": {"agree": 1, "disagree": 0}, "mean_difference": 0.05, "mean_absolute_difference_as_percent_of_the_mean_size": 17.9, "mean_absolute_difference_in_changes_between_members_as_percent_of_their_mean_size": 22.2}, "RPBE against r²SCAN+rVV10": {"on_each_member's_sign": {"agree": 2, "disagree": 0}, "on_each_pair's_order": {"agree": 1, "disagree": 0}, "mean_difference": 0.165, "mean_absolute_difference_as_percent_of_the_mean_size": 58.9, "mean_absolute_difference_in_changes_between_members_as_percent_of_their_mean_size": 116.7}}}, {"quantity": "the saddle's energy from the gas, in eV", "methods_and_checks": [{"for": ["bare Co(0001)"], "about": "Plane-wave PAW DFT on slabs in the DFT code, with no zero-point terms. A learned potential proposed the structures, r²SCAN+rVV10 converged them, and any other method is a single point on those. This sort of step missed our check against measurements. Against 10 barriers from the gas to the dissociation of H₂, CH₄ and NH₃ on elemental metals, derived from experiments, r²SCAN+rVV10 was off by 0.34 eV on average (55% of their mean size), and too low in 9. Of 24 differences over 0.3 eV between those cases, r²SCAN+rVV10 had the right sign in 24, and was off by 0.26 eV (35%) on average. Most of the references are for a rigid face, where ours relaxes. That of H₂ on Ru is on the way in from the gas, where ours is a later saddle. No precursor was checked. The methods' agreement is therefore also counted without them."}, {"for": ["bare Cu(111)", "bare Mo(110)", "bare Ru(0001)", "bare W(110)"], "about": "Plane-wave PAW DFT on slabs in the DFT code, with no zero-point terms. A learned potential proposed the structures, r²SCAN+rVV10 converged them, and any other method is a single point on those. This sort of step missed our check against measurements. Against 10 barriers from the gas to the dissociation of H₂, CH₄ and NH₃ on elemental metals, derived from experiments, r²SCAN+rVV10 was off by 0.34 eV on average (55% of their mean size), and too low in 9. Of 24 differences over 0.3 eV between those cases, r²SCAN+rVV10 had the right sign in 24, and was off by 0.26 eV (35%) on average. Most of the references are for a rigid face, where ours relaxes. That of H₂ on Ru is on the way in from the gas, where ours is a later saddle. No precursor was checked. RPBE has no dispersion term, so can put a state that dispersion binds, as it does a large adsorbed molecule, far too high. The methods' agreement is therefore also counted without it."}], "members": [{"member": "bare Co(0001)", "note": "A path with no barrier was found."}, {"member": "bare Cu(111)", "r²SCAN+rVV10": -0.55, "rev-vdW-DF2": -0.29, "RPBE": 0.64}, {"member": "bare Mo(110)", "note": "A path with no barrier was found."}, {"member": "bare Ru(0001)", "note": "A path with no barrier was found."}, {"member": "bare W(110)", "r²SCAN+rVV10": -1.82, "rev-vdW-DF2": -1.53, "RPBE": -0.64}], "agreement": {"margin": 0.03, "all methods but RPBE": {"on_each_member's_sign": {"agree": 2, "disagree": 0}, "on_each_pair's_order": {"agree": 1, "disagree": 0}}, "all methods": {"on_each_member's_sign": {"agree": 1, "disagree": 1}, "on_each_pair's_order": {"agree": 1, "disagree": 0}}, "rev-vdW-DF2 against r²SCAN+rVV10": {"on_each_member's_sign": {"agree": 2, "disagree": 0}, "on_each_pair's_order": {"agree": 1, "disagree": 0}, "mean_difference": 0.275, "mean_absolute_difference_as_percent_of_the_mean_size": 23.2, "mean_absolute_difference_in_changes_between_members_as_percent_of_their_mean_size": 2.4}, "RPBE against r²SCAN+rVV10": {"on_each_member's_sign": {"agree": 1, "disagree": 1}, "on_each_pair's_order": {"agree": 1, "disagree": 0}, "mean_difference": 1.19, "mean_absolute_difference_as_percent_of_the_mean_size": 100.0, "mean_absolute_difference_in_changes_between_members_as_percent_of_their_mean_size": 0.8}}}, {"quantity": "the adsorption energy, in eV", "methods_and_checks": [{"for": ["bare Co(0001)"], "about": "Plane-wave PAW DFT on slabs in the DFT code, with no zero-point terms. A learned potential proposed the structures, r²SCAN+rVV10 converged them, and any other method is a single point on those. This sort of step missed our check against measurements. Against 10 barriers from the gas to the dissociation of H₂, CH₄ and NH₃ on elemental metals, derived from experiments, r²SCAN+rVV10 was off by 0.34 eV on average (55% of their mean size), and too low in 9. Of 24 differences over 0.3 eV between those cases, r²SCAN+rVV10 had the right sign in 24, and was off by 0.26 eV (35%) on average. Most of the references are for a rigid face, where ours relaxes. That of H₂ on Ru is on the way in from the gas, where ours is a later saddle. No precursor was checked. The methods' agreement is therefore also counted without them."}, {"for": ["bare Cu(111)", "bare Mo(110)", "bare Ru(0001)", "bare W(110)"], "about": "Plane-wave PAW DFT on slabs in the DFT code, with no zero-point terms. A learned potential proposed the structures, r²SCAN+rVV10 converged them, and any other method is a single point on those. This sort of step missed our check against measurements. Against 10 barriers from the gas to the dissociation of H₂, CH₄ and NH₃ on elemental metals, derived from experiments, r²SCAN+rVV10 was off by 0.34 eV on average (55% of their mean size), and too low in 9. Of 24 differences over 0.3 eV between those cases, r²SCAN+rVV10 had the right sign in 24, and was off by 0.26 eV (35%) on average. Most of the references are for a rigid face, where ours relaxes. That of H₂ on Ru is on the way in from the gas, where ours is a later saddle. No precursor was checked. RPBE has no dispersion term, so can put a state that dispersion binds, as it does a large adsorbed molecule, far too high. The methods' agreement is therefore also counted without it."}], "members": [{"member": "bare Co(0001)", "r²SCAN+rVV10": -1.44, "rev-vdW-DF2": -1.27, "RPBE": -0.35}, {"member": "bare Cu(111)", "r²SCAN+rVV10": -0.92, "rev-vdW-DF2": -0.73, "RPBE": 0.06}, {"member": "bare Mo(110)", "r²SCAN+rVV10": -1.91, "rev-vdW-DF2": -1.73, "RPBE": -0.87}, {"member": "bare Ru(0001)", "r²SCAN+rVV10": -1.94, "rev-vdW-DF2": -1.69, "RPBE": -0.71}, {"member": "bare W(110)", "r²SCAN+rVV10": -2.02, "rev-vdW-DF2": -1.74, "RPBE": -0.89}], "agreement": {"margin": 0.03, "rev-vdW-DF2 against r²SCAN+rVV10": {"on_each_member's_sign": {"agree": 5, "disagree": 0}, "on_each_pair's_order": {"agree": 8, "disagree": 0, "too_close_to_tell": 2}, "mean_difference": 0.214, "mean_absolute_difference_as_percent_of_the_mean_size": 13.0, "mean_absolute_difference_in_changes_between_members_as_percent_of_their_mean_size": 10.7}, "RPBE against r²SCAN+rVV10": {"on_each_member's_sign": {"agree": 4, "disagree": 1}, "on_each_pair's_order": {"agree": 8, "disagree": 0, "too_close_to_tell": 2}, "mean_difference": 1.09, "mean_absolute_difference_as_percent_of_the_mean_size": 66.5, "mean_absolute_difference_in_changes_between_members_as_percent_of_their_mean_size": 21.9}}}, {"quantity": "the reaction energy, in eV", "methods_and_checks": [{"for": ["bare Co(0001)"], "about": "Plane-wave PAW DFT on slabs in the DFT code, with no zero-point terms. A learned potential proposed the structures, r²SCAN+rVV10 converged them, and any other method is a single point on those. This sort of step missed our check against measurements. Against 10 barriers from the gas to the dissociation of H₂, CH₄ and NH₃ on elemental metals, derived from experiments, r²SCAN+rVV10 was off by 0.34 eV on average (55% of their mean size), and too low in 9. Of 24 differences over 0.3 eV between those cases, r²SCAN+rVV10 had the right sign in 24, and was off by 0.26 eV (35%) on average. Most of the references are for a rigid face, where ours relaxes. That of H₂ on Ru is on the way in from the gas, where ours is a later saddle. No precursor was checked. The methods' agreement is therefore also counted without them."}, {"for": ["bare Cu(111)", "bare Mo(110)", "bare Ru(0001)", "bare W(110)"], "about": "Plane-wave PAW DFT on slabs in the DFT code, with no zero-point terms. A learned potential proposed the structures, r²SCAN+rVV10 converged them, and any other method is a single point on those. This sort of step missed our check against measurements. Against 10 barriers from the gas to the dissociation of H₂, CH₄ and NH₃ on elemental metals, derived from experiments, r²SCAN+rVV10 was off by 0.34 eV on average (55% of their mean size), and too low in 9. Of 24 differences over 0.3 eV between those cases, r²SCAN+rVV10 had the right sign in 24, and was off by 0.26 eV (35%) on average. Most of the references are for a rigid face, where ours relaxes. That of H₂ on Ru is on the way in from the gas, where ours is a later saddle. No precursor was checked. RPBE has no dispersion term, so can put a state that dispersion binds, as it does a large adsorbed molecule, far too high. The methods' agreement is therefore also counted without it."}], "members": [{"member": "bare Co(0001)", "r²SCAN+rVV10": -2.49, "rev-vdW-DF2": -2.28, "RPBE": -1.24}, {"member": "bare Cu(111)", "r²SCAN+rVV10": -1.72, "rev-vdW-DF2": -1.28, "RPBE": -0.33}, {"member": "bare Mo(110)", "r²SCAN+rVV10": -3.67, "rev-vdW-DF2": -3.34, "RPBE": -2.45}, {"member": "bare Ru(0001)", "r²SCAN+rVV10": -3.37, "rev-vdW-DF2": -3.01, "RPBE": -1.99}, {"member": "bare W(110)", "r²SCAN+rVV10": -3.7, "rev-vdW-DF2": -3.26, "RPBE": -2.38}], "agreement": {"margin": 0.03, "rev-vdW-DF2 against r²SCAN+rVV10": {"on_each_member's_sign": {"agree": 5, "disagree": 0}, "on_each_pair's_order": {"agree": 9, "disagree": 0, "too_close_to_tell": 1}, "mean_difference": 0.356, "mean_absolute_difference_as_percent_of_the_mean_size": 11.9, "mean_absolute_difference_in_changes_between_members_as_percent_of_their_mean_size": 11.1}, "RPBE against r²SCAN+rVV10": {"on_each_member's_sign": {"agree": 5, "disagree": 0}, "on_each_pair's_order": {"agree": 9, "disagree": 0, "too_close_to_tell": 1}, "mean_difference": 1.31, "mean_absolute_difference_as_percent_of_the_mean_size": 43.9, "mean_absolute_difference_in_changes_between_members_as_percent_of_their_mean_size": 9.1}}}]}